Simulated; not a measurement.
{"property": "capture of carriers at a defect's level", "host": "Hf₀.₅Zr₀.₅O₂ in hafnia's polar orthorhombic form, with Hf and Zr in alternate (001) planes", "formula": "HfZrO4", "space_group": "Pc", "defect": "Ta on a site of Hf next to an interstitial O", "symbol": "Ta_Hf–O_i", "level": "(+2/+1)", "series": ["Capture at the levels of Ta_Hf–O_i in Hf₀.₅Zr₀.₅O₂ in hafnia's polar orthorhombic form, with Hf and Zr in alternate (001) planes", "Capture at the (+2/+1) level of Ta_Hf in Hf₀.₅Zr₀.₅O₂ in hafnia's polar orthorhombic form, with Hf and Zr in alternate (001) planes, alone and with a neighbouring defect", "Capture at the (+2/+1) level of O_i in Hf₀.₅Zr₀.₅O₂ in hafnia's polar orthorhombic form, with Hf and Zr in alternate (001) planes, alone and with a neighbouring defect"], "method": "Every value is calculated by DFT, and not measured, in our plane-wave PAW DFT code. Each is under its method's name: the screened hybrid HSE06; DD-r²SCAN, which is r²SCAN with a share of 1/ε∞ = 0.205 of unscreened exact exchange; the middle-range hybrid HISS; or plain r²SCAN, whose gap is too narrow. The cell has 144 sites, on r²SCAN's lattice, with one mean-value k-point and smooth cutoffs centred on 510 eV (HSE06 and HISS) and 540 eV (DD-r²SCAN and r²SCAN). Each charge's start came from a search of many sites, shapes and spins in r²SCAN and HSE06, on an earlier build. HSE06 relaxed those starts. To find two states that a downhill path joins, one charge's structure is then given the other charge and relaxed. Each method relaxed both states at those spins, and followed each along the line through the minima, with closed shells kept unpolarised. Lower electronic states were searched for at both minima's structures, and not at the other points. The points take a looser SCF tolerance than the default, which moved a test's energy by under 0.2 meV. Where the carrier leaves its orbital on the defect, the difference of the two curves is extended as a straight line. Levels have Kumagai and Oba's correction (Phys. Rev. B 89, 195205), and count from that method's own band edges. The ions beyond the cell are added, as a second vibration that a point charge displaces, to the relaxation energies, Huang–Rhys factors, light, barriers and cross-sections. Cross-sections follow Alkauskas, Yan and Van de Walle (Phys. Rev. B 90, 075202), on each method's anharmonic curves. All take HSE06's electron–phonon coupling with the bands within 26 meV of the edge, uncorrected for the cell's charge, and a point charge's Sommerfeld factor at HSE06's harmonic mean mass. That analysis is by our own code. There is no spin–orbit coupling, dispersion term, vibrational entropy or narrowing of the gap by vibrations.", "lab_check": {"result": "This kind missed most of the marks that were set before it was compared with measurements. Only its levels passed. The figures are HSE06's, mostly for Si, Ge and GaN, and no gate oxide or silicon nitride was checked.", "levels": "Passed in HSE06 and DD-r²SCAN, and missed in the other two. 55 of 57 were found, and missed by 0.13 eV on average (10% of the gap), and by up to 0.67. DD-r²SCAN's missed by 0.13, HISS's by 0.18 and r²SCAN's by 0.28. Differences within a host missed by 0.14 eV, which is 90% of their mean size, though those over 0.2 eV had the right sign in 93% of pairs. The only three in oxides (Ga₂O₃ and ZnO) were all about 0.4 eV too shallow (34 to 71% of their depth). HSE06's gaps of GaN and AlN are 8% too narrow, and the other hybrids' 5 to 16% too wide. Oxides' gaps may be further off.", "relaxation_energies": "Missed. 20 were too large by 0.17 eV on average (53% of the measured mean), as an offset and not a factor, and the other hybrids' were larger still. In GaN about 0.07 eV of that comes from how the measured ones are defined. Changes within a host were good to 28%, and those over 0.1 eV had the right sign in 96% of pairs. Ten phonon energies were 37% too low, largely as they leave out the ions beyond the cell.", "light": "Missed. All 16 energies were too low, by 0.45 eV on average (17%; DD-r²SCAN's missed by 12% and HISS's by 11%) and by up to 1.3 in ZnO, though changes over 0.2 eV within a host all had the right sign. Ten widths in GaN were within 11% on average, but their order was unreliable.", "cross_sections": "Missed badly. 30 of 44 got a value. The 16 that release under three times their relaxation energy were off by a median factor of 10, and by up to 10⁵. The other 14 were off by a median factor of about 6,000, and by up to 10¹⁰ or more, nearly all too low, as were all 7 at attractive centres.", "barriers": "Missed. The cross-sections' own had a value for only 11, which missed by 0.02 eV on average, or as much as their size. Of the 16 classical barriers on the curves, 8 were under 0.1 eV, and the rest were 0.12 to 2.3 eV. So a high barrier or a small cross-section here doesn't show that the real capture is slow."}, "known_error": "A random sample, of 69 levels of 25 defects, was repeated in HSE06 in a cell about twice as large, at one k-point. In gaps over 2 eV the levels moved by 0.3% of the gap on average, the relaxation energies by 1.5% of their mean and the barriers by 5% of theirs. In narrower gaps those were 1.3%, 7% and 27%, the last mostly in a few cases. Cross-sections typically moved under twofold, but at worst by over 10⁵ (in Ge). By the later, fuller set of those repeats, about one in nine distances between the minima, and one in seven Huang–Rhys factors, moved by 10% or more. Searching 26 crossings in all coordinates changed their barriers by about 20% of their mean, and lowered 5 by over 0.1 eV. In a small cell, VASP's HSE06 repeated 172 sums of the two relaxation energies to 0.3% of their mean in the wider gaps, and to 0.5% in the narrower. In one more it ended in another electronic state, and was 55% higher. A barrier that rests on an extended curve is rough. Searching 61 defects again, with three times the random moves, found a lower state at 7 of their 183 stable charges (4%).", "definitions": "Q is the mass-weighted distance along the straight line from the higher charge's minimum (x = 0) to the lower's (x = 1). A charge's relaxation energy is its energy at the other's structure above its own minimum. Its phonon energy is from the cell's curvature along Q about that minimum, and its Huang–Rhys factor counts the phonons in its relaxation. A barrier on the curves is the least classical energy at which the two states meet, with the carrier at its band's edge. Tunnelling or a crossing off the line can make a real activation energy far lower, and a repulsive centre's field adds to it. Marcus's is (released − λ)²/4λ, for the mean relaxation energy λ, where the two are within twofold. A capture is inverted if it releases more than the final charge's relaxation energy. Light's energies are vertical ones, between the level and that band's edge. They're given where they lie in the gap and both charges keep the carrier on the defect, and don't show that it glows. A width is at half height, for a Gaussian. It takes one vibration along the line for all those in the cell, and so is narrower than they would give wherever soft and stiff ones both take part. A cross-section is for direct capture by many phonons alone, into one final structure, and is the coefficient over √(3kT/m), with the density-of-states mass. It leaves out capture through excited or hydrogen-like states, other vibrations, Auger capture and light, so a real one can be far larger. The carrier is taken to be in its band, though many oxides trap holes by themselves. A host's atom between the sites, with an empty site beside it, has sometimes just swung aside by about 1 Å, with its bonds whole. A small v is a vacancy.", "notes_with_values_in_HSE06_unless_they_name_another_method": ["In this host HSE06 traps a hole with no defect, about 0.35 eV from its band's edge. So a defect binds one only by as much as its level is deeper than that.", "Some of these results are doubtful; see the notes after them."], "band_gap_eV": {"HSE06": 5.62, "DD-r²SCAN": 6.33, "HISS": 6.49, "r²SCAN": 4.47}, "level_above_valence_band_eV": {"HSE06": 0.61, "DD-r²SCAN": 0.92, "HISS": 1.03, "r²SCAN": -0.03}, "distance_between_the_minima_u½Å": {"HSE06": 2.53, "DD-r²SCAN": 2.54, "HISS": 2.58, "r²SCAN": 2.19}, "longest_move_of_an_atom_Å": {"HSE06": 0.17, "DD-r²SCAN": 0.17, "HISS": 0.16, "r²SCAN": 0.17}, "part_of_each_relaxation_energy_from_ions_beyond_the_cell_eV": 0.29, "states": [{"charge": 2, "net_spin_μB": 1, "structure_in_HSE06": "One Ta lies on a 7-fold site of Hf, with 7 O at 1.94 to 2.16 Å. One O lies 0.72 Å from a 3-fold site of O, with 1 O at 1.29 Å, 1 Ta at 2.12 Å and 1 Zr at 2.23 Å. Those two atoms are 2.12 Å apart. Of the host's other atoms, these have drawn together: Hf–O from 3.44 to 2.86 Å.", "relaxation_is_a_rough_one_from_an_extended_curve_in": "HSE06 and r²SCAN", "relaxation_energy_eV": {"HSE06": 1.1, "DD-r²SCAN": 1.1, "HISS": 1.33, "r²SCAN": 0.71}, "phonon_energy_meV": {"HSE06": 34, "DD-r²SCAN": 35, "HISS": 37, "r²SCAN": 29}, "Huang_Rhys_factor": {"HSE06": 27.0, "DD-r²SCAN": 27.0, "HISS": 31.0, "r²SCAN": 18.0}}, {"charge": 1, "net_spin_μB": 0, "structure_in_HSE06": "One Ta lies on a 7-fold site of Hf, with 7 O at 1.93 to 2.18 Å. One O lies 0.74 Å from a 3-fold site of O, with 1 O at 1.41 Å, 2 Zr at 2.09 to 2.13 Å and 1 Hf at 2.74 Å. Those two atoms are 2.98 Å apart. Of the host's other atoms, these have drawn apart: Zr–O from 2.16 to 2.86 Å.", "relaxation_energy_eV": {"HSE06": 1.3, "DD-r²SCAN": 1.35, "HISS": 1.46, "r²SCAN": 0.99}, "phonon_energy_meV": {"HSE06": 36, "DD-r²SCAN": 37, "HISS": 38, "r²SCAN": 35}, "Huang_Rhys_factor": {"HSE06": 31.0, "DD-r²SCAN": 32.0, "HISS": 34.0, "r²SCAN": 23.0}}], "electron_capture": {"reaction": "Ta_Hf–O_i(+2) + e⁻ → Ta_Hf–O_i(+1)", "centre": "attractive", "energy_released_eV": {"HSE06": 5.01, "DD-r²SCAN": 5.41, "HISS": 5.47, "r²SCAN": 4.5}, "barrier_rests_on_an_extended_curve_in": "r²SCAN", "barrier_on_the_curves_eV": {"HSE06": "over 2.5", "DD-r²SCAN": "over 2.5", "HISS": "over 2.5", "r²SCAN": "over 2.5"}, "Marcus's_barrier_eV": {"HSE06": "over 2.5", "DD-r²SCAN": "over 2.5", "HISS": "over 2.5", "r²SCAN": "over 2.5"}, "emitted_light_eV": {"HSE06": 3.71, "DD-r²SCAN": 4.07, "HISS": 4.0, "r²SCAN": 3.51}, "its_width_at_0_K_eV": {"HSE06": 0.58, "DD-r²SCAN": 0.59, "HISS": 0.62, "r²SCAN": 0.54}, "doubts_on_the_cross_section": "In HSE06 the capture releases over three times its relaxation energy, where one vibration gives far too little, and other routes usually take over. An attractive centre often captures much faster through its hydrogen-like states.", "direct_multiphonon_cross_section_at_300_K_cm²": {"HSE06": "under 1e-24", "DD-r²SCAN": "under 1e-24", "HISS": "under 1e-24", "r²SCAN": "under 1e-24"}, "in_HSE06": {"coupling_eV_per_u½Å": 0.015, "coupling_taken_at": "Ta_Hf–O_i(+2)", "Sommerfeld_factor_at_300_K": 18.0}}, "hole_capture": {"reaction": "Ta_Hf–O_i(+1) + h⁺ → Ta_Hf–O_i(+2)", "centre": "repulsive", "energy_released_eV": {"HSE06": 0.61, "DD-r²SCAN": 0.92, "HISS": 1.03, "r²SCAN": -0.03}, "barrier_rests_on_an_extended_curve_in": "HSE06 and r²SCAN", "barrier_on_the_curves_eV": {"HSE06": 0.06, "DD-r²SCAN": 0.01, "HISS": 0.02}, "Marcus's_barrier_eV": {"HSE06": 0.07, "DD-r²SCAN": 0.02, "HISS": 0.02, "r²SCAN": 0.23}, "absorbed_light_that_frees_the_carrier_eV": {"HSE06": 1.91, "DD-r²SCAN": 2.26, "HISS": 2.49, "r²SCAN": 0.95}, "direct_multiphonon_cross_section_at_300_K_cm²": {"HSE06": 1.5e-18, "DD-r²SCAN": 1.2e-17, "HISS": 6.9e-18, "r²SCAN": 3e-21}, "its_range_among_the_hybrids_in_decades": 0.9, "in_HSE06": {"coupling_eV_per_u½Å": 0.0067, "coupling_taken_at": "Ta_Hf–O_i(+2)", "Sommerfeld_factor_at_300_K": 0.016, "coefficient_at_300_K_cm³_per_s": 1.1e-11, "cross_section_cm²": {"150 K": 2.7e-19, "450 K": 3.4e-18}, "its_activation_energy_near_300_K_eV": 0.06}}, "agreement_between_methods": {"the_level_lies": {"in the gap's lower half": "HSE06, DD-r²SCAN and HISS", "outside the gap": "r²SCAN"}, "the_lower_barrier_on_the_curves_is": {"the hole's": "HSE06, DD-r²SCAN, HISS and r²SCAN"}, "the_electron's_capture_is": {"inverted": "HSE06, DD-r²SCAN, HISS and r²SCAN"}, "the_hole's_capture_is": {"not inverted": "HSE06, DD-r²SCAN, HISS and r²SCAN"}, "range_of_λ_among_the_hybrids_as_percent_of_its_mean": 15}, "atoms_in_HSE06": {"orbital_that_takes_the_carrier": "By Löwdin's projections at x = 0.5 and one k-point, which can make like atoms differ, it has 40% on O1 (mostly p) and 30% on O2 (mostly p), and 2% on the half of the atoms that is furthest from the defect.", "bonds_and_near_distances_that_change_most_Å_from_+2_to_+1": ["Hf1–O1 3.054 → 2.857", "Zr2–O1 3.004 → 2.857", "Hf2–O2 2.860 → 2.737", "O1–O2 1.294 → 1.410", "Zr2–O2 2.224 → 2.135", "O1–Ta1 2.115 → 2.040"], "columns": "atom | place at x = 0, in Å from the defect's middle | move to x = 1, in Å | moments at x = 0 and 1, in μB | Bader charges likewise", "nearest_atoms": ["O1 | 0.12 0.73 0.75 | 0.16 0.01 -0.05 | 0.46 0.00 | -0.39 -0.70", "Ta1 | -0.12 -0.73 -0.75 | 0.01 0.05 0.04 | 0.00 0.00 | 3.08 3.10", "O2 | 0.48 0.44 1.96 | -0.03 -0.10 0.08 | 0.36 0.00 | -0.44 -0.71", "O3 | -0.99 0.91 -1.32 | 0.01 0.02 -0.02 | 0.00 0.00 | -1.30 -1.30", "O4 | 0.92 -1.98 -1.83 | -0.01 0.02 0.02 | 0.00 0.00 | -1.33 -1.34", "O5 | -1.34 -1.51 0.65 | -0.01 0.00 0.01 | 0.00 0.00 | -1.35 -1.35", "O6 | -1.63 -1.60 -1.81 | 0.00 0.02 0.02 | 0.00 0.00 | -1.36 -1.36", "O7 | 1.57 0.37 -1.24 | 0.03 0.00 -0.09 | 0.04 0.00 | -1.33 -1.34", "O8 | 1.18 -1.71 0.67 | 0.00 -0.03 0.01 | 0.00 0.00 | -1.37 -1.37", "Zr1 | -0.52 2.35 2.16 | 0.04 -0.14 -0.03 | 0.00 0.00 | 2.72 2.73", "O9 | -2.20 1.16 1.36 | -0.01 -0.01 0.01 | 0.03 0.00 | -1.34 -1.36", "O10 | 1.16 3.12 0.79 | 0.04 0.05 -0.01 | 0.01 0.00 | -1.38 -1.37", "Zr2 | 2.41 -0.67 2.12 | -0.05 0.04 0.00 | 0.01 0.00 | 2.73 2.73", "Hf1 | 2.54 2.11 -0.52 | -0.04 -0.03 0.02 | 0.00 0.00 | 2.79 2.80", "O11 | 1.74 0.36 3.97 | 0.02 -0.03 0.07 | 0.01 0.00 | -1.35 -1.36", "Hf2 | -0.05 -0.57 4.58 | 0.00 0.00 -0.01 | 0.00 0.00 | 2.79 2.79"]}, "curves_in_HSE06": {"columns": "x | Q in u½Å | the cell's energy in eV above its own minimum, of Ta_Hf–O_i(+2) | of Ta_Hf–O_i(+1). Brackets mark a point that the curve leaves out, as one charge's electrons are changing their state there or before it, and a dash one that wasn't obtained.", "points": ["-1.73 | -4.37 | 2.584 | 6.687", "-1.25 | -3.16 | 1.387 | 4.760", "-0.81 | -2.05 | 0.595 | 3.193", "-0.40 | -1.01 | 0.145 | 1.951", "0.00 | 0.00 | 0.000 | 1.014", "0.25 | 0.63 | 0.056 | 0.574", "0.50 | 1.27 | 0.218 | 0.256", "0.75 | 1.90 | 0.467 | 0.064", "1.00 | 2.53 | (0.753) | 0.000", "1.37 | 3.47 | (0.989) | 0.138", "1.77 | 4.48 | – | 0.593", "2.20 | 5.55 | – | 1.385", "2.66 | 6.73 | – | 2.567"]}, "host_crystal": {"primitive_cell_Å": ["0.0000 5.0511 0.0000", "-0.0077 0.0000 5.0781", "5.2654 0.0000 -0.0080"], "supercell_matrix": [[-2, 1, -1], [1, -2, -1], [-1, -2, 1]], "nearest_image_Å": 12.5, "means_over_directions_in_r²SCAN": {"optical_permittivity": 4.88, "static_permittivity": 23.6, "mean_longitudinal_optical_phonon_meV": 83}, "masses_of_one_band_and_valley_in_HSE06": {"electron": {"density_of_states": 1.8, "harmonic_mean": 1.8}, "hole": {"density_of_states": 2.5, "harmonic_mean": 1.7}}}, "notes_on_the_results": {"notes_with_values_in_HSE06_unless_they_name_another_method": ["Ta_Hf–O_i(+2) is never the lowest charge (a negative U), by at least 0.11 eV: +3 and +1 are equal at 0.72 eV from the valence band's edge.", "In the search for starts this pair at +2 lay above its separated parts at every Fermi level, so there it isn't bound, and would last only while they can't move.", "In r²SCAN the level lies outside the gap, so one of the two charges would give up its carrier to a band.", "With no defect, this host traps two holes in HSE06 as an O–O bond, and this level is little deeper than that, if at all. "]}, "run_times": ["HSE06 relaxation and search for lower electronic states in our DFT code, 3 runs (145 atoms): 28 to 45 s each on one H100.", "HSE06 in our DFT code: both charges' relaxations, the points of both curves, and the searches for lower electronic states (145 atoms): 207 s on one H100.", "HSE06 relaxation of the perfect supercell, and band edges in the primitive cell, in our DFT code (144 atoms): 24 s on one H200.", "HSE06 electron–phonon couplings with the band edges in our DFT code (145 atoms): 149 s on one H100.", "DD-r²SCAN in our DFT code: both charges' relaxations, the points of both curves, and the searches for lower electronic states (145 atoms): 256 s on one H100.", "DD-r²SCAN relaxation of the perfect supercell, and band edges in the primitive cell, in our DFT code (144 atoms): 24 s on one H200.", "HISS in our DFT code: both charges' relaxations, the points of both curves, and the searches for lower electronic states (145 atoms): 298 s on one H100.", "HISS relaxation of the perfect supercell, and band edges in the primitive cell, in our DFT code (144 atoms): 34 s on one H200.", "r²SCAN in our DFT code: both charges' relaxations, the points of both curves, and the searches for lower electronic states (145 atoms): 1,087 s on 32 vCPUs (Intel Xeon Platinum 8488C).", "r²SCAN relaxation of the perfect supercell, and band edges in the primitive cell, in our DFT code (144 atoms): 17 s on 32 vCPUs (AMD EPYC)."]}